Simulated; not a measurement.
{"formula": "BaNiScS3", "space_group": "P-1", "property": "magnetic ground state among collinear orders", "method": {"name": "r²SCAN", "program": "dft", "known_error": "On insulators without a U in our tests, it told rightly whether a magnet has a net moment or is an antiferromagnet in 124 of 135, missed measured ordered moments by 0.4 μB on average, and gave an order to 9 of 22 that really have none. Its competing phases and elements may have used any of our builds. Put on one zero, their energies agreed within 0.13 meV per atom in nine of ten, but about one magnetic run in fifty ended in another state."}, "notes": ["The moments are spins alone, and a site's is that within a sphere whose radius is about 0.4 of its atom's shortest bond.", "r²SCAN's large moments can open a gap in a chalcogenide or pnictide of Fe, Co or Ni that is really a metal, as FeSe is, though a real gap may also be over twice as wide."], "caution": "Some of these results are doubtful; see the notes after them.", "values": {"magnetic_order": "antiferromagnetic", "kind_of_order_is_decided_in_this_method": true, "net_moment_μB_per_formula_unit": 0.0, "site_moments_μB": {"Ni": [0.87, -0.87]}, "list_of_orders_from_another_structure_or_filling": [{"order": "spins opposed in none of the Ni–Ni pairs at 2.56 Å, none at 7.81 Å and all at 7.95 Å", "energy_meV_per_magnetic_atom": -0.5}, {"order": "spins opposed in none of the Ni–Ni pairs at 2.56 Å, all at 7.81 Å and none at 7.95 Å", "energy_meV_per_magnetic_atom": -0.2}, {"order": "parallel spins", "energy_meV_per_magnetic_atom": 0}, {"order": "spins opposed in none of the Ni–Ni pairs at 2.56 Å, all at 7.81 Å and all at 7.95 Å", "energy_meV_per_magnetic_atom": 0.3}, {"order": "the ground state's order (spins opposed in half of the Ni–Ni pairs at 2.56 Å, half at 7.81 Å and half at 7.95 Å)", "energy_meV_per_magnetic_atom": 14.2}, {"order": "spins opposed in all of the Ni–Ni pairs at 2.56 Å, all at 7.81 Å and none at 7.95 Å (0.4 μB on Ni)", "energy_meV_per_magnetic_atom": 86}]}, "structure": {"cell": {"a": 3.848, "b": 8.292, "c": 8.741, "alpha": 72.05, "beta": 89.72, "gamma": 89.7}, "sites": [["Ba", "2i", 0.2445, 0.2939, 0.2455], ["Ni", "2i", 0.2171, 0.422, 0.5843], ["Sc", "2i", 0.2471, 0.8236, 0.1563], ["S", "2i", 0.2519, 0.9611, 0.8438], ["S", "2i", 0.2532, 0.3829, 0.8598], ["S", "2i", 0.2661, 0.7144, 0.4628]], "relaxed_in": "r²SCAN", "starting_structure": "a calculated one from the Alexandria database"}, "ground_state": {"method": "r²SCAN", "program": "dft", "energy_above_hull_meV_per_atom": 31}, "notes_on_the_results": {"notes": ["By their coarse meshes of k-points, the list's energies can be several meV off.", "The runs in the list of orders had another structure, spin state or filling of the orbitals than the ground state, so their energies don't measure the coupling of its spins.", "The crystal's relaxation began in space group P2_1/m with 12 atoms in the primitive cell, and didn't keep that symmetry.", "Spins are parallel out to 2.34 Å, and opposed in all of the Ni–Ni pairs at 2.72 Å and in all at 3.85 Å. The spins form alternating (1 0 −2) layers, 2.8 Å apart.", "This is the lowest state found from 11 collinear starts. The list's distances and energies, per Ni, are from rougher runs with fewer k-points, on the structure to which parallel spins first relaxed. With the two compared states relaxed and with the full k-points, this state lies 21 meV per Ni below parallel spins. The order that is lowest in the list has no final run to set against this one, so the pattern of the opposed spins is in doubt. The list leaves out further states, from +7.8 up. In the list, the states at −0.5, −0.2, 0, +0.3 and +86 are metals.", "This order ends lower than in the list, after a relaxation that shifts atoms by up to 0.13 Å.", "Parallel spins gain 34 meV per Ni by a distortion that changes the crystal's symmetry, to which an opposed order led, and the comparison allows for that."]}}